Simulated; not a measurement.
{"material": "amorphous HfO₂ on GaSb", "family": "amorphous insulators on silicon, germanium and other cubic channels", "design": {"channel": "GaSb", "host": "Hf", "guest": null, "share": 0.3, "nitrogen": 0}, "what": "one periodic stack of amorphous HfO₂ and GaSb(001), with two interfaces", "formula": "Ga48Hf50O112Sb40", "method": "A stack is periodic, with two abrupt interfaces on GaSb(001), and has no native oxide, interlayer, hydrogen or fixed charge. Both of the channel's faces end in Ga. The insulator has just enough extra anions to take the electrons of the faces' cut bonds. The insulator was melted and quenched between the faces by the learned potential PET-MAD, with every mass set to 25 u, under restraints that keep the channel whole, its back bonds free of anions, the anions apart and the film unpolarised. Then r²SCAN relaxed it for up to about eight steps at one k-point, with the channel's inner planes held, and lined up the two sides by the potentials at their atoms. The insulator's edges are medians over 6 cells of the glass alone, which PET-MAD quenched and r²SCAN relaxed. They are from PBE0 with 1/ε∞ of exact exchange, in one snapshot of PET-MAD's zero-point and 300 K vibrations. The channel's edges are HSE06's at r²SCAN's lattice, with the valence edge raised as spin–orbit coupling raises r²SCAN's. The code is our DFT code, but for the channel's lattice and spin–orbit shift and the glass's ε∞, which are VASP's.", "check_against_measurements": {"summary": "This method failed its check, against internal photoemission from one group on 12 channels and photoemission from seven groups on silicon. Between channels, a change in the insulator's conduction edge over the channel's valence edge was 0.68 eV off (root mean square), where 0.5 was allowed and predicting no change gives 0.70. A change of insulator was 0.69 eV off for electrons, against 0.64, and 0.87 for holes, against 0.92. Without silica, both were about twice as far off as predicting no change. Against internal photoemission, the conduction edges of insulators other than silica lay 0.5 eV too low on silicon, on average, and 0.5 eV too high on germanium. Barriers for holes were 0.7 eV too high on average, and Al₂O₃'s and HfO₂'s on silicon 0.9 to 2.3 eV too high. Nine of the alloy channels weren't compared, SiGe among them. The channel's gap, which the barrier for electrons subtracts, is unchecked, as are the density, the permittivity and the bonds.", "properties": {}}, "caveats": ["The potential feels no long-range field, and it sets where the ions near the interface end up, and so the interface's dipole. Melting eight pairs again in r²SCAN moved their mean barriers by up to 0.7 eV, and the standard errors leave that out.", "A stack has a gap if r²SCAN gives it over 0.3 eV at its one k-point. The others are averaged in, and the mean is unsound if they are the majority.", "By our own rule, a cell is partly crystallised if its cations' strongest Bragg peak is over half a perfect crystal's. Glassy ones have 0.15 to 0.4 of it, and some lie between.", "The hybrid's gaps of these glasses can miss those of real films by about 2 eV either way. Silica's is 9.9 eV against a measured 8.9 (Afanas'ev and Stesmans, 2000)."], "this_stack": {"electron_barrier_ev": 2.118, "hole_barrier_ev": 3.597, "r2scan_gap_at_one_k_point_ev": 0.966}, "mean_of_all_stacks": {"electron_barrier_ev": 2.408, "hole_barrier_ev": 3.308, "percent_with_a_gap": 100.0}, "partly_crystallised": false, "strongest_bragg_peak_of_the_cations": 0.223, "mean_atom_of_the_channel_faces": {"bonds_to_insulator_anions": 2.0, "bonds_to_insulator_cations": 0.062, "bonds_along_the_face": 0.0, "share_with_under_four_bonds": 0.062}, "largest_force_left_ev_angstrom": 0.136, "quench_ps": 13.8, "structure_from_learned_potential": {"lattice_angstrom": [[12.272, 0.0, 0.0], [0.0, 12.272, 0.0], [0.0, 0.0, 31.882]], "sites_fractional": [["Ga", 0.0273, 0.0521, 0.4779], ["Ga", 0.2244, 0.2621, 0.4814], ["Ga", 0.0142, 0.5131, 0.488], ["Ga", 0.2084, 0.7275, 0.4827], ["Ga", 0.5129, 0.0471, 0.4906], ["Ga", 0.7221, 0.2476, 0.4897], ["Ga", 0.5217, 0.5215, 0.4845], ["Ga", 0.7038, 0.7268, 0.487], ["Sb", 0.1185, 0.3905, 0.4303], ["Sb", 0.3725, 0.1415, 0.4376], ["Sb", 0.1228, 0.8861, 0.4341], ["Sb", 0.37, 0.6282, 0.4378], ["Sb", 0.6257, 0.3819, 0.4348], ["Sb", 0.865, 0.1385, 0.4366], ["Sb", 0.615, 0.8868, 0.4403], ["Sb", 0.8688, 0.6292, 0.4403], ["Ga", 0.9961, 0.2528, 0.3858], ["Ga", 0.2563, 0.0035, 0.3867], ["Ga", 0.9959, 0.7504, 0.3881], ["Ga", 0.255, 0.5063, 0.385], ["Ga", 0.5014, 0.2552, 0.3864], ["Ga", 0.7478, 0.9984, 0.3884], ["Ga", 0.497, 0.7563, 0.3889], ["Ga", 0.7564, 0.503, 0.3872], ["Sb", 0.125, 0.125, 0.3368], ["Sb", 0.375, 0.375, 0.3368], ["Sb", 0.125, 0.625, 0.3368], ["Sb", 0.375, 0.875, 0.3368], ["Sb", 0.625, 0.125, 0.3368], ["Sb", 0.875, 0.375, 0.3368], ["Sb", 0.625, 0.625, 0.3368], ["Sb", 0.875, 0.875, 0.3368], ["Ga", 0.0, 0.0, 0.2887], ["Ga", 0.25, 0.25, 0.2887], ["Ga", 0.0, 0.5, 0.2887], ["Ga", 0.25, 0.75, 0.2887], ["Ga", 0.5, 0.0, 0.2887], ["Ga", 0.75, 0.25, 0.2887], ["Ga", 0.5, 0.5, 0.2887], ["Ga", 0.75, 0.75, 0.2887], ["Sb", 0.125, 0.375, 0.2406], ["Sb", 0.375, 0.125, 0.2406], ["Sb", 0.125, 0.875, 0.2406], ["Sb", 0.375, 0.625, 0.2406], ["Sb", 0.625, 0.375, 0.2406], ["Sb", 0.875, 0.125, 0.2406], ["Sb", 0.625, 0.875, 0.2406], ["Sb", 0.875, 0.625, 0.2406], ["Ga", 0.0, 0.25, 0.1925], ["Ga", 0.25, 0.0, 0.1925], ["Ga", 0.0, 0.75, 0.1925], ["Ga", 0.25, 0.5, 0.1925], ["Ga", 0.5, 0.25, 0.1925], ["Ga", 0.75, 0.0, 0.1925], ["Ga", 0.5, 0.75, 0.1925], ["Ga", 0.75, 0.5, 0.1925], ["Sb", 0.125, 0.125, 0.1443], ["Sb", 0.375, 0.375, 0.1443], ["Sb", 0.125, 0.625, 0.1443], ["Sb", 0.375, 0.875, 0.1443], ["Sb", 0.625, 0.125, 0.1443], ["Sb", 0.875, 0.375, 0.1443], ["Sb", 0.625, 0.625, 0.1443], ["Sb", 0.875, 0.875, 0.1443], ["Ga", 0.0011, 0.9988, 0.0945], ["Ga", 0.2598, 0.2459, 0.0974], ["Ga", 0.9956, 0.4986, 0.0959], ["Ga", 0.2545, 0.7492, 0.0946], ["Ga", 0.5011, 0.9962, 0.0969], ["Ga", 0.7531, 0.252, 0.0944], ["Ga", 0.5058, 0.488, 0.0967], ["Ga", 0.7576, 0.7462, 0.0949], ["Sb", 0.1256, 0.3634, 0.0523], ["Sb", 0.3861, 0.1254, 0.0462], ["Sb", 0.1357, 0.8825, 0.0457], ["Sb", 0.3814, 0.6154, 0.0499], ["Sb", 0.6438, 0.3894, 0.0457], ["Sb", 0.889, 0.1324, 0.0449], ["Sb", 0.6309, 0.8773, 0.0492], ["Sb", 0.8812, 0.6237, 0.0429], ["Ga", 0.056, 0.2187, 0.9955], ["Ga", 0.2485, 0.0219, 0.9962], ["Ga", 0.0401, 0.7294, 0.0005], ["Ga", 0.2227, 0.5103, 0.0077], ["Ga", 0.5617, 0.2151, 0.0101], ["Ga", 0.7418, 0.0212, 0.0024], ["Ga", 0.5284, 0.725, 0.0059], ["Ga", 0.7521, 0.5533, 0.9785], ["Hf", 0.3443, 0.4327, 0.565], ["O", 0.7416, 0.8026, 0.7075], ["O", 0.9691, 0.7418, 0.7718], ["O", 0.5988, 0.0391, 0.5923], ["O", 0.2541, 0.793, 0.9159], ["O", 0.7926, 0.6013, 0.7465], ["Hf", 0.6555, 0.1911, 0.5783], ["O", 0.0088, 0.0167, 0.9067], ["Hf", 0.3124, 0.9148, 0.5635], ["O", 0.2226, 0.7287, 0.6261], ["O", 0.4525, 0.4329, 0.5219], ["Hf", 0.3859, 0.5374, 0.8482], ["Hf", 0.6195, 0.1268, 0.7889], ["O", 0.9532, 0.8693, 0.6853], ["O", 0.0754, 0.5682, 0.6202], ["O", 0.198, 0.9843, 0.6827], ["O", 0.1699, 0.6502, 0.987], ["Hf", 0.9112, 0.8296, 0.8155], ["O", 0.047, 0.0738, 0.6446], ["Hf", 0.8088, 0.9026, 0.6638], ["Hf", 0.2487, 0.6585, 0.777], ["Hf", 0.3856, 0.6681, 0.6182], ["Hf", 0.903, 0.0999, 0.8557], ["Hf", 0.7844, 0.6329, 0.6826], ["Hf", 0.7073, 0.1646, 0.6976], ["Hf", 0.4936, 0.6154, 0.7089], ["O", 0.9008, 0.2382, 0.8183], ["Hf", 0.4, 0.9594, 0.8011], ["O", 0.4513, 0.3907, 0.855], ["O", 0.2355, 0.7868, 0.5374], ["O", 0.9117, 0.7759, 0.8748], ["O", 0.431, 0.8214, 0.5909], ["Hf", 0.2314, 0.8279, 0.8559], ["O", 0.614, 0.7741, 0.8868], ["O", 0.5701, 0.9352, 0.8005], ["Hf", 0.1106, 0.4098, 0.9053], ["O", 0.1396, 0.2565, 0.9024], ["O", 0.407, 0.9932, 0.5271], ["O", 0.3977, 0.6034, 0.9089], ["O", 0.8611, 0.067, 0.6832], ["O", 0.6459, 0.1283, 0.9731], ["O", 0.6462, 0.327, 0.6867], ["O", 0.6959, 0.4666, 0.5922], ["Hf", 0.0302, 0.0001, 0.7024], ["O", 0.3394, 0.3541, 0.6201], ["Hf", 0.5858, 0.4324, 0.6338], ["O", 0.9243, 0.4161, 0.7718], ["Hf", 0.01, 0.9763, 0.5795], ["O", 0.5704, 0.5065, 0.7562], ["Hf", 0.9237, 0.1886, 0.6362], ["O", 0.7296, 0.4799, 0.8198], ["O", 0.7695, 0.3383, 0.8761], ["O", 0.1781, 0.9939, 0.585], ["O", 0.1198, 0.5518, 0.777], ["O", 0.2799, 0.5799, 0.5721], ["O", 0.5628, 0.1775, 0.7301], ["O", 0.4731, 0.7364, 0.6653], ["O", 0.9195, 0.5786, 0.8333], ["O", 0.0539, 0.3934, 0.8429], ["O", 0.7926, 0.2196, 0.7436], ["O", 0.7645, 0.2914, 0.5444], ["O", 0.2682, 0.0475, 0.768], ["Hf", 0.8543, 0.3268, 0.932], ["Hf", 0.2357, 0.6319, 0.9277], ["Hf", 0.1704, 0.1064, 0.8989], ["O", 0.0809, 0.8588, 0.8344], ["O", 0.4793, 0.7758, 0.954], ["O", 0.2238, 0.469, 0.9516], ["Hf", 0.6607, 0.6124, 0.7893], ["O", 0.4027, 0.873, 0.8574], ["Hf", 0.2584, 0.8851, 0.7266], ["O", 0.0038, 0.3204, 0.958], ["O", 0.8037, 0.6195, 0.931], ["O", 0.8083, 0.9518, 0.8761], ["Hf", 0.1105, 0.007, 0.8026], ["O", 0.9578, 0.3446, 0.6081], ["O", 0.0531, 0.1193, 0.7498], ["O", 0.4291, 0.9158, 0.7384], ["O", 0.3307, 0.9835, 0.9503], ["O", 0.2362, 0.9968, 0.8482], ["Hf", 0.3112, 0.3895, 0.6772], ["O", 0.224, 0.3406, 0.534], ["O", 0.1942, 0.7328, 0.719], ["Hf", 0.1632, 0.6247, 0.6723], ["O", 0.611, 0.6236, 0.5057], ["Hf", 0.2455, 0.2075, 0.7485], ["O", 0.1241, 0.313, 0.7589], ["O", 0.3202, 0.5739, 0.6694], ["O", 0.9933, 0.5821, 0.7011], ["O", 0.0242, 0.7963, 0.5789], ["O", 0.4699, 0.4477, 0.6882], ["O", 0.5887, 0.2926, 0.7978], ["O", 0.9822, 0.4106, 0.5312], ["Hf", 0.0679, 0.2727, 0.555], ["O", 0.0954, 0.5931, 0.9025], ["O", 0.6136, 0.6218, 0.9766], ["O", 0.5847, 0.7206, 0.7496], ["O", 0.9602, 0.2929, 0.6878], ["O", 0.6913, 0.0245, 0.7445], ["O", 0.9897, 0.7607, 0.9478], ["O", 0.105, 0.9146, 0.7488], ["O", 0.6143, 0.4886, 0.9069], ["Hf", 0.4357, 0.899, 0.9186], ["Hf", 0.1836, 0.4099, 0.8067], ["Hf", 0.8603, 0.7563, 0.5766], ["O", 0.6415, 0.5726, 0.6734], ["O", 0.759, 0.1893, 0.6315], ["Hf", 0.8837, 0.4097, 0.8355], ["O", 0.9633, 0.1455, 0.576], ["O", 0.7624, 0.7935, 0.5328], ["O", 0.7117, 0.1003, 0.8411], ["Hf", 0.9146, 0.8934, 0.9227], ["O", 0.8641, 0.9285, 0.6038], ["O", 0.1055, 0.1735, 0.5045], ["Hf", 0.5618, 0.6374, 0.9138], ["O", 0.7964, 0.7441, 0.6344], ["O", 0.8101, 0.9364, 0.9648], ["Hf", 0.9502, 0.2588, 0.7555], ["O", 0.1578, 0.4525, 0.6827], ["O", 0.4704, 0.5318, 0.606], ["O", 0.3718, 0.3117, 0.7334], ["O", 0.0686, 0.1233, 0.8447], ["O", 0.8889, 0.6005, 0.5628], ["Hf", 0.5111, 0.9437, 0.6244], ["O", 0.2434, 0.4527, 0.8677], ["O", 0.2687, 0.6701, 0.8416], ["O", 0.3175, 0.5062, 0.7919], ["O", 0.9352, 0.4479, 0.901], ["O", 0.2837, 0.2668, 0.8095], ["O", 0.5724, 0.9882, 0.9011], ["O", 0.3281, 0.1576, 0.8938], ["O", 0.3679, 0.0192, 0.6223], ["O", 0.3829, 0.6657, 0.7475], ["Hf", 0.9973, 0.4438, 0.6612], ["O", 0.2771, 0.8347, 0.7899], ["Hf", 0.9568, 0.5846, 0.7651], ["O", 0.986, 0.9676, 0.5214], ["Hf", 0.5396, 0.3464, 0.736], ["Hf", 0.1323, 0.6692, 0.5731], ["O", 0.7676, 0.4046, 0.9715], ["O", 0.5655, 0.238, 0.8857], ["O", 0.8275, 0.1636, 0.9131], ["Hf", 0.4064, 0.2325, 0.8513], ["O", 0.5428, 0.5948, 0.8393], ["O", 0.5559, 0.2899, 0.6036], ["Hf", 0.9338, 0.6262, 0.8965], ["Hf", 0.664, 0.125, 0.9043], ["Hf", 0.2192, 0.1052, 0.6354], ["O", 0.1081, 0.6245, 0.5109], ["O", 0.1489, 0.1162, 0.9694], ["O", 0.2431, 0.2146, 0.6841], ["Hf", 0.6078, 0.8819, 0.733], ["O", 0.6194, 0.9505, 0.6722], ["O", 0.9319, 0.9919, 0.8067], ["O", 0.8545, 0.5098, 0.6448], ["O", 0.6149, 0.148, 0.5151], ["O", 0.1567, 0.2277, 0.6031], ["Hf", 0.6219, 0.3966, 0.8567], ["Hf", 0.6666, 0.8903, 0.8517], ["O", 0.7462, 0.7874, 0.8124], ["O", 0.4636, 0.1099, 0.8138], ["Hf", 0.8464, 0.4507, 0.5767]]}, "structure_after_r2scan": {"lattice_angstrom": [[12.272, 0.0, 0.0], [0.0, 12.272, 0.0], [0.0, 0.0, 31.882]], "sites_fractional": [["Ga", 0.0256, 0.0447, 0.4759], ["Ga", 0.2216, 0.253, 0.4781], ["Ga", 0.0164, 0.5075, 0.4855], ["Ga", 0.2111, 0.7223, 0.4811], ["Ga", 0.5033, 0.0285, 0.4842], ["Ga", 0.7144, 0.2191, 0.4847], ["Ga", 0.5217, 0.5138, 0.4797], ["Ga", 0.7042, 0.7185, 0.4828], ["Sb", 0.1179, 0.3853, 0.4287], ["Sb", 0.3701, 0.1375, 0.4347], ["Sb", 0.1249, 0.8821, 0.4336], ["Sb", 0.3693, 0.6248, 0.4362], ["Sb", 0.6287, 0.3719, 0.4339], ["Sb", 0.8644, 0.1285, 0.4335], ["Sb", 0.6143, 0.8787, 0.4375], ["Sb", 0.8693, 0.6231, 0.439], ["Ga", 0.9934, 0.2498, 0.3847], ["Ga", 0.2545, 0.0013, 0.3855], ["Ga", 0.9954, 0.7492, 0.3877], ["Ga", 0.2537, 0.5044, 0.3841], ["Ga", 0.5004, 0.2542, 0.3853], ["Ga", 0.7456, 0.9936, 0.3864], ["Ga", 0.4946, 0.7525, 0.3872], ["Ga", 0.755, 0.4985, 0.3864], ["Sb", 0.125, 0.125, 0.3368], ["Sb", 0.375, 0.375, 0.3368], ["Sb", 0.125, 0.625, 0.3368], ["Sb", 0.375, 0.875, 0.3368], ["Sb", 0.625, 0.125, 0.3368], ["Sb", 0.875, 0.375, 0.3368], ["Sb", 0.625, 0.625, 0.3368], ["Sb", 0.875, 0.875, 0.3368], ["Ga", 0.0, 0.0, 0.2887], ["Ga", 0.25, 0.25, 0.2887], ["Ga", 0.0, 0.5, 0.2887], ["Ga", 0.25, 0.75, 0.2887], ["Ga", 0.5, 0.0, 0.2887], ["Ga", 0.75, 0.25, 0.2887], ["Ga", 0.5, 0.5, 0.2887], ["Ga", 0.75, 0.75, 0.2887], ["Sb", 0.125, 0.375, 0.2406], ["Sb", 0.375, 0.125, 0.2406], ["Sb", 0.125, 0.875, 0.2406], ["Sb", 0.375, 0.625, 0.2406], ["Sb", 0.625, 0.375, 0.2406], ["Sb", 0.875, 0.125, 0.2406], ["Sb", 0.625, 0.875, 0.2406], ["Sb", 0.875, 0.625, 0.2406], ["Ga", 0.0, 0.25, 0.1925], ["Ga", 0.25, 0.0, 0.1925], ["Ga", 0.0, 0.75, 0.1925], ["Ga", 0.25, 0.5, 0.1925], ["Ga", 0.5, 0.25, 0.1925], ["Ga", 0.75, 0.0, 0.1925], ["Ga", 0.5, 0.75, 0.1925], ["Ga", 0.75, 0.5, 0.1925], ["Sb", 0.125, 0.125, 0.1443], ["Sb", 0.375, 0.375, 0.1443], ["Sb", 0.125, 0.625, 0.1443], ["Sb", 0.375, 0.875, 0.1443], ["Sb", 0.625, 0.125, 0.1443], ["Sb", 0.875, 0.375, 0.1443], ["Sb", 0.625, 0.625, 0.1443], ["Sb", 0.875, 0.875, 0.1443], ["Ga", 0.0012, 0.9983, 0.0941], ["Ga", 0.2586, 0.2476, 0.0967], ["Ga", 0.9968, 0.4967, 0.0952], ["Ga", 0.2531, 0.7498, 0.0943], ["Ga", 0.4982, 0.998, 0.0966], ["Ga", 0.7548, 0.2511, 0.0949], ["Ga", 0.5052, 0.4875, 0.0965], ["Ga", 0.7579, 0.7466, 0.0953], ["Sb", 0.1222, 0.3585, 0.0489], ["Sb", 0.385, 0.1281, 0.0448], ["Sb", 0.1348, 0.8825, 0.0437], ["Sb", 0.378, 0.6122, 0.0489], ["Sb", 0.6436, 0.3854, 0.0459], ["Sb", 0.8891, 0.1334, 0.0439], ["Sb", 0.6265, 0.8742, 0.0498], ["Sb", 0.8838, 0.6243, 0.0429], ["Ga", 0.0533, 0.2132, 0.9905], ["Ga", 0.2474, 0.0239, 0.9948], ["Ga", 0.0424, 0.7275, 0.998], ["Ga", 0.2233, 0.5053, 0.0054], ["Ga", 0.5658, 0.2095, 0.0077], ["Ga", 0.742, 0.0148, 0.0052], ["Ga", 0.5264, 0.7217, 0.0064], ["Ga", 0.7539, 0.5388, 0.9834], ["Hf", 0.3477, 0.4224, 0.5597], ["O", 0.7473, 0.7902, 0.7027], ["O", 0.963, 0.7311, 0.76], ["O", 0.5932, 0.0088, 0.5892], ["O", 0.2664, 0.7837, 0.9111], ["O", 0.8014, 0.584, 0.7391], ["Hf", 0.6546, 0.1616, 0.5729], ["O", 0.9977, 0.0074, 0.9039], ["Hf", 0.3137, 0.9037, 0.5609], ["O", 0.2261, 0.7147, 0.6217], ["O", 0.4498, 0.421, 0.5148], ["Hf", 0.3892, 0.515, 0.8469], ["Hf", 0.6413, 0.1334, 0.7846], ["O", 0.9553, 0.8601, 0.6803], ["O", 0.0873, 0.5478, 0.6181], ["O", 0.1975, 0.973, 0.68], ["O", 0.1702, 0.6459, 0.9837], ["Hf", 0.9126, 0.7736, 0.8145], ["O", 0.0495, 0.0696, 0.6435], ["Hf", 0.8092, 0.8949, 0.6596], ["Hf", 0.2615, 0.641, 0.7736], ["Hf", 0.3895, 0.6542, 0.6097], ["Hf", 0.8881, 0.0888, 0.8556], ["Hf", 0.7849, 0.6289, 0.678], ["Hf", 0.7056, 0.1455, 0.6919], ["Hf", 0.5014, 0.6012, 0.6997], ["O", 0.8929, 0.2349, 0.8164], ["Hf", 0.4174, 0.9458, 0.7961], ["O", 0.4537, 0.3679, 0.8558], ["O", 0.2341, 0.7772, 0.5356], ["O", 0.8709, 0.7701, 0.8783], ["O", 0.4344, 0.806, 0.584], ["Hf", 0.2341, 0.8126, 0.8501], ["O", 0.61, 0.7394, 0.8816], ["O", 0.5744, 0.8944, 0.7997], ["Hf", 0.1094, 0.4018, 0.9017], ["O", 0.1496, 0.2512, 0.8934], ["O", 0.396, 0.9768, 0.5198], ["O", 0.3994, 0.5873, 0.9073], ["O", 0.8603, 0.055, 0.6798], ["O", 0.6443, 0.1135, 0.9715], ["O", 0.6571, 0.3095, 0.6785], ["O", 0.7237, 0.4522, 0.5862], ["Hf", 0.0304, 0.9876, 0.7002], ["O", 0.3493, 0.3385, 0.6134], ["Hf", 0.5985, 0.4188, 0.6242], ["O", 0.9306, 0.4062, 0.7681], ["Hf", 0.018, 0.9735, 0.5774], ["O", 0.5864, 0.4946, 0.7442], ["Hf", 0.922, 0.1794, 0.6335], ["O", 0.742, 0.4768, 0.8149], ["O", 0.7685, 0.3391, 0.8721], ["O", 0.1832, 0.9914, 0.5815], ["O", 0.129, 0.5384, 0.7743], ["O", 0.2811, 0.5689, 0.5672], ["O", 0.5671, 0.1674, 0.7255], ["O", 0.4826, 0.731, 0.657], ["O", 0.928, 0.6, 0.8291], ["O", 0.0542, 0.3911, 0.8388], ["O", 0.7847, 0.2027, 0.742], ["O", 0.7645, 0.2387, 0.5381], ["O", 0.2913, 0.0354, 0.7617], ["Hf", 0.8501, 0.3232, 0.9275], ["Hf", 0.2368, 0.6225, 0.9253], ["Hf", 0.1592, 0.0974, 0.8931], ["O", 0.0769, 0.8131, 0.8295], ["O", 0.4809, 0.7647, 0.9527], ["O", 0.2211, 0.462, 0.9487], ["Hf", 0.6663, 0.5994, 0.7822], ["O", 0.3925, 0.8789, 0.8539], ["Hf", 0.2636, 0.8791, 0.7249], ["O", 0.0056, 0.3097, 0.9497], ["O", 0.8106, 0.6022, 0.9357], ["O", 0.779, 0.9561, 0.8864], ["Hf", 0.0755, 0.9796, 0.8037], ["O", 0.968, 0.3373, 0.6078], ["O", 0.0133, 0.089, 0.7518], ["O", 0.4417, 0.8983, 0.7325], ["O", 0.3373, 0.973, 0.9537], ["O", 0.2003, 0.9762, 0.8464], ["Hf", 0.3247, 0.3701, 0.6711], ["O", 0.2246, 0.3316, 0.5303], ["O", 0.2088, 0.7221, 0.7153], ["Hf", 0.1788, 0.6119, 0.6687], ["O", 0.6085, 0.618, 0.5009], ["Hf", 0.2704, 0.1955, 0.7473], ["O", 0.1312, 0.2801, 0.7581], ["O", 0.3355, 0.5615, 0.6619], ["O", 0.0202, 0.5673, 0.6988], ["O", 0.0345, 0.799, 0.5782], ["O", 0.4835, 0.43, 0.678], ["O", 0.6007, 0.2947, 0.7921], ["O", 0.9868, 0.4103, 0.5315], ["Hf", 0.0729, 0.2654, 0.5539], ["O", 0.0973, 0.5889, 0.8986], ["O", 0.6154, 0.613, 0.9797], ["O", 0.5887, 0.7039, 0.7412], ["O", 0.9601, 0.2795, 0.6869], ["O", 0.6913, 0.0104, 0.7447], ["O", 0.991, 0.7525, 0.9436], ["O", 0.1123, 0.9073, 0.7477], ["O", 0.611, 0.4792, 0.9036], ["Hf", 0.4224, 0.8843, 0.9173], ["Hf", 0.1882, 0.3922, 0.8039], ["Hf", 0.868, 0.7653, 0.5731], ["O", 0.6492, 0.5627, 0.6634], ["O", 0.7586, 0.1661, 0.6263], ["Hf", 0.8863, 0.4024, 0.8319], ["O", 0.9689, 0.1405, 0.5743], ["O", 0.7687, 0.7798, 0.5283], ["O", 0.7204, 0.0932, 0.8373], ["Hf", 0.9038, 0.8878, 0.9234], ["O", 0.8675, 0.9261, 0.5999], ["O", 0.1027, 0.1671, 0.5016], ["Hf", 0.5601, 0.6218, 0.9191], ["O", 0.7976, 0.7385, 0.6283], ["O", 0.8187, 0.9254, 0.9714], ["Hf", 0.9448, 0.2425, 0.7542], ["O", 0.1748, 0.4349, 0.6794], ["O", 0.481, 0.5201, 0.5973], ["O", 0.3858, 0.3064, 0.7291], ["O", 0.0504, 0.1138, 0.8403], ["O", 0.9318, 0.6144, 0.5634], ["Hf", 0.5105, 0.9152, 0.6247], ["O", 0.2438, 0.44, 0.8643], ["O", 0.2836, 0.6561, 0.8378], ["O", 0.3224, 0.486, 0.7903], ["O", 0.9344, 0.4467, 0.8965], ["O", 0.3001, 0.2547, 0.8065], ["O", 0.5655, 0.9612, 0.8967], ["O", 0.3241, 0.1228, 0.8856], ["O", 0.3705, 0.997, 0.6209], ["O", 0.3899, 0.6311, 0.7408], ["Hf", 0.0139, 0.4276, 0.6626], ["O", 0.2898, 0.8192, 0.786], ["Hf", 0.968, 0.5726, 0.759], ["O", 0.9859, 0.961, 0.52], ["Hf", 0.5524, 0.3376, 0.7282], ["Hf", 0.1236, 0.6584, 0.5704], ["O", 0.7693, 0.3915, 0.9703], ["O", 0.5689, 0.2084, 0.8821], ["O", 0.8225, 0.1608, 0.9108], ["Hf", 0.4173, 0.2071, 0.8502], ["O", 0.5457, 0.5521, 0.8268], ["O", 0.5672, 0.279, 0.5947], ["Hf", 0.9327, 0.6261, 0.899], ["Hf", 0.6632, 0.0943, 0.9041], ["Hf", 0.2242, 0.0933, 0.6337], ["O", 0.1116, 0.618, 0.5067], ["O", 0.1462, 0.1098, 0.9638], ["O", 0.2598, 0.2018, 0.6813], ["Hf", 0.6134, 0.8683, 0.7311], ["O", 0.6299, 0.9463, 0.6702], ["O", 0.9151, 0.9499, 0.8164], ["O", 0.8747, 0.5097, 0.6445], ["O", 0.6031, 0.1243, 0.509], ["O", 0.1642, 0.2169, 0.6006], ["Hf", 0.6225, 0.3959, 0.8503], ["Hf", 0.67, 0.8592, 0.8514], ["O", 0.7433, 0.7564, 0.8078], ["O", 0.4834, 0.0964, 0.8083], ["Hf", 0.8785, 0.4674, 0.5806]]}, "definitions": "The barrier for holes is the channel's valence edge less the insulator's, and that for electrons is the insulator's conduction edge less the channel's. By our own rule, the glass's valence edge passes over one filled level for every 20 anions, which in oxides usually puts it 0.2 to 0.7 eV under the highest, and with nitrogen can put it further. Its conduction edge passes over up to as many empty levels that are spread over fewer than ten atoms.", "run_times": ["r²SCAN and HSE06 on the channel's crystal in our DFT code (8 atoms): 64 s on 16 vCPUs (AMD EPYC).", "melt, quench and vibrations of the glass with PET-MAD, 6 runs (99 atoms): 858 to 1,550 s each on 4 vCPUs (AMD EPYC, Intel Xeon).", "r²SCAN relaxation of the glass in our DFT code, 6 runs (99 atoms): 121 to 575 s each on 16 vCPUs (AMD EPYC, Intel Xeon).", "levels of the glass in our DFT code, once with HSE06 and twice with dielectric-dependent PBE0, 6 runs (99 atoms): 457 to 883 s each on 16 vCPUs (AMD EPYC, Intel Xeon).", "melt and quench of the insulator on the channel with PET-MAD, 10 runs (250 atoms): 523 to 1,205 s each on 16 vCPUs (AMD EPYC, Intel Xeon).", "r²SCAN relaxation of the stack in our DFT code, 10 runs (250 atoms): 425 to 1,038 s each on 16 vCPUs (AMD EPYC, Intel Xeon)."]}